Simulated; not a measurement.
{"formula": "C8H13Cl2N5O4Zn", "space_group": "P-1", "property": "effective masses", "method": {"name": "r²SCAN+rVV10 without spin–orbit coupling or phonons, as the bare bands' conductivity masses, averaged over each edge's carriers at 300 K", "program": "The DFT code and BoltzTraP2 26.3.1"}, "notes": ["A carrier's mass is the harmonic mean over directions.", "The distance to the next band is the least at one k-point, among the states within 0.1 eV of the edge.", "A density-of-states mass gives the effective density of states at 300 K, and can lie under the conductivity mass where a band isn't parabolic.", "Values are capped at 50 mₑ. A heavier mass is only rough, and the interpolation's noise can make it far too light.", "Coordinates of k are in the reciprocal axes of the conventional cell.", "The remaining notes are on the crystal's structure and ground state.", "In a crystal of molecules, the gap in r²SCAN+rVV10 was typically 35 to 45% narrower than by G₀W₀ in our tests."], "values": {"electron_mass_mₑ": 23, "electron_masses_by_direction_mₑ": {"at 10° from a": 11, "at 7° from b": 32, "at 2° from the normal to the ab plane": "over 50"}, "electron_density_of_states_mass_mₑ": 10, "effective_density_of_conduction_states_at_300_K_per_cm3": 8e+20, "conduction_bottom_at": "zone-boundary point k = (0, 0, 0.5)", "distance_to_the_next_conduction_band_eV": 0.06, "hole_mass_mₑ": 9.8, "hole_masses_by_direction_mₑ": {"at 4° from [01−1]": 5.0, "at 18° from [011]": 9.4, "at 2° from the normal to the bc plane": "over 50"}, "hole_density_of_states_mass_mₑ": 8.2, "effective_density_of_valence_states_at_300_K_per_cm3": 5.9e+20, "valence_top_at": "zone-boundary point k = (0.5, 0, −0.5)", "distance_to_the_next_valence_band_eV": 0.03}, "structure": {"cell": {"a": 7.65, "b": 8.447, "c": 10.747, "alpha": 99.43, "beta": 106.05, "gamma": 92.9}, "sites": [["Zn", "2i", 0.1613, 0.2021, 0.2148], ["C", "2i", 0.0018, 0.7948, 0.3495], ["C", "2i", 0.0956, 0.0806, 0.8181], ["C", "2i", 0.1021, 0.9439, 0.3718], ["C", "2i", 0.1628, 0.7289, 0.5373], ["C", "2i", 0.2328, 0.3665, 0.8543], ["C", "2i", 0.2476, 0.9915, 0.4884], ["C", "2i", 0.3293, 0.6277, 0.2175], ["C", "2i", 0.4775, 0.6875, 0.1645], ["O", "2i", 0.2296, 0.3594, 0.3843], ["O", "2i", 0.35, 0.12, 0.5235], ["O", "2i", 0.3776, 0.4139, 0.81], ["O", "2i", 0.3934, 0.6279, 0.3555], ["N", "2i", 0.0232, 0.6859, 0.4279], ["N", "2i", 0.0385, 0.0193, 0.2657], ["N", "2i", 0.1237, 0.2184, 0.7727], ["N", "2i", 0.2056, 0.6299, 0.6226], ["N", "2i", 0.2684, 0.8748, 0.5669], ["H", "2i", 0.129, 0.5214, 0.6045], ["H", "2i", 0.175, 0.0599, 0.9131], ["H", "2i", 0.1433, 0.4631, 0.8508], ["H", "2i", 0.2167, 0.703, 0.1952], ["H", "2i", 0.2783, 0.3417, 0.9545], ["H", "2i", 0.2765, 0.5037, 0.169], ["H", "2i", 0.2842, 0.3005, 0.454], ["H", "2i", 0.3063, 0.4605, 0.3932], ["H", "2i", 0.3138, 0.6586, 0.7043], ["H", "2i", 0.3761, 0.896, 0.6513], ["H", "2i", 0.4233, 0.6846, 0.0583], ["H", "2i", 0.4693, 0.7287, 0.3977], ["H", "2i", 0.4715, 0.1875, 0.7875], ["Cl", "2i", 0.0464, 0.7248, 0.9462], ["Cl", "2i", 0.4187, 0.1389, 0.1634]], "relaxed_in": "r²SCAN+rVV10", "starting_structure": "a measured one from the Crystallography Open Database"}, "ground_state": {"method": "r²SCAN+rVV10", "program": "dft", "energy_above_hull_meV_per_atom": 167, "magnetic_order": "none"}, "notes_on_the_results": {"notes": ["Electrons, whose edge lies at the zone-boundary point k = (0, 0, 0.5): 10.7 mₑ at 10° from a, 31.5 at 7° from b and 180 at 2° from the normal to the ab plane, with a harmonic mean of 22.8. Their density-of-states mass, with all bands and valleys, is 10.0 mₑ. At the edge's own wavevector, the next band lies 0.18 eV higher. Among the states within 0.1 eV of the edge, that vertical distance falls to about 0.06 eV.", "Holes, whose edge lies at the zone-boundary point k = (0.5, 0, −0.5): 5.05 mₑ at 4° from [01−1], 9.44 at 18° from [011] and 290 at 2° from the normal to the bc plane, with a harmonic mean of 9.76. Their density-of-states mass, with all bands and valleys, is 8.18 mₑ. At the edge's own wavevector, the next band lies 0.24 eV lower. Among the states within 0.1 eV of the edge, that vertical distance falls to about 0.03 eV.", "The remaining notes are on the crystal's structure and ground state.", "Its volume ends 5% smaller than in the measured structure from which it began. The calculation leaves out thermal and zero-point expansion."], "on_the_method": {"known_error": "We have no test on crystals of molecules or on bands as narrow as its electrons' and holes', whose masses depend strongly on the functional, and whose real carriers often hop as small polarons."}}, "run_times": {"this_property": ["r²SCAN+rVV10 single point with band energies, 4 runs (66 atoms, 18 k-points): from 27 s (bands at 50 k-points) to 2.2 min (bands at 320 k-points) on 16 vCPUs (Intel Xeon), summing to 5.6 min.", "BoltzTraP2, band interpolation and Boltzmann transport (66 atoms, 4 bands, 313 irreducible k-points): 2 s on 4 vCPUs (AMD EPYC).", "Together these used 89 vCPU-minutes."]}}